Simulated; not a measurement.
{"formula": "La2Ir3PdSb4", "space_group": "P-4m2", "property": "electric field gradients and quadrupole couplings", "method": {"name": "r²SCAN", "program": "our DFT code", "known_error": "These runs use's own PAW data, which differ from the ground state's."}, "notes": ["The gradients are for atoms at rest. Vzz is the tensor's principal value of largest size. A coupling is the size of eQVzz/h, for the isotope's tabulated quadrupole moment Q (Stone, IAEA, INDC(NDS)-0833, 2021). A site's number counts its element's sites in the structure's order.", "Spin–orbit coupling is left out, which can move the gradients at and beside Ir and Sb. In our tests it moved some heavy elements' by next to nothing, and Bi's in Bi₂Se₃ by over half."], "caution": "Some of these results are doubtful; see the notes after them.", "structure": {"cell": {"a": 4.63, "c": 10.339}, "sites": [["La", "2g", 0, 0.5, 0.247], ["Ir", "1a", 0, 0, 0], ["Ir", "2g", 0, 0.5, 0.6182], ["Pd", "1b", 0.5, 0.5, 0], ["Sb", "1c", 0.5, 0.5, 0.5], ["Sb", "1d", 0, 0, 0.5], ["Sb", "2g", 0, 0.5, 0.8696]], "relaxed_in": "r²SCAN", "starting_structure": "a calculated one from the Alexandria database"}, "values": {"sites": {"La": {"Vzz_1e21_V_per_m2": -2.13, "asymmetry": 0.14, "isotope": "139La", "quadrupole_coupling_size_MHz": 10.6, "highest_NQR_line_MHz": 2.27}, "Ir1": {"Vzz_1e21_V_per_m2": -13.5, "asymmetry": 0.0, "Vzz_axis": "along c", "isotope": "191Ir", "quadrupole_coupling_size_MHz": 267, "highest_NQR_line_MHz": 134}, "Ir2": {"Vzz_1e21_V_per_m2": -6.28, "asymmetry": 0.14, "Vzz_axis": "along c (towards a neighbouring Sb)", "isotope": "191Ir", "quadrupole_coupling_size_MHz": 124, "highest_NQR_line_MHz": 62.2}, "Pd": {"Vzz_1e21_V_per_m2": 1.35, "asymmetry": 0.0, "isotope": "105Pd", "quadrupole_coupling_size_MHz": 21.5, "highest_NQR_line_MHz": 6.45}, "Sb1": {"Vzz_1e21_V_per_m2": -10.0, "asymmetry": 0.0, "isotope": "121Sb", "quadrupole_coupling_size_MHz": 132, "highest_NQR_line_MHz": 39.6}, "Sb2": {"Vzz_1e21_V_per_m2": -10.8, "asymmetry": 0.0, "isotope": "121Sb", "quadrupole_coupling_size_MHz": 142, "highest_NQR_line_MHz": 42.6}, "Sb3": {"Vzz_1e21_V_per_m2": 3.46, "asymmetry": 0.08, "isotope": "121Sb", "quadrupole_coupling_size_MHz": 45.4, "highest_NQR_line_MHz": 13.6}}}, "ground_state": {"method": "r²SCAN", "program": "our DFT code", "energy_above_hull_meV_per_atom": 8, "magnetic_order": "none"}, "notes_on_the_results": {"notes": ["By Löwdin's projections in our DFT code, Ir1's d orbitals hold 8.26 electrons, and dxy + dx²−y² − (dxz + dyz)/2 − dz² is −0.09, with z along the axis of Vzz; Ir2's d orbitals hold 8.24 electrons, and dxy + dx²−y² − (dxz + dyz)/2 − dz² is −0.13, with z along the axis of Vzz. These counts move charge from anions to cations, so they compare only between sites with like neighbours, and to about 0.03 electron. A positive imbalance makes Vzz more positive, but uneven p orbitals, which aren't counted, often outweigh it.", "The gradient at Pd is what is left of large parts that cancel. In our repeats of gradients over 0.3 × 10²¹ V/m² that passed our other checks, our DFT code's and VASP's sizes differed by over a quarter at 3 of 36 sites of Pd.", "The gradient at Ir1 and Ir2 is less sure than the known error says.", "At La, Pd, Sb1, Sb2 and Sb3, a coarser mesh of k-points may change the gradient by up to a quarter, or by 0.04 × 10²¹ V/m² where it is small."]}, "run_times": {"this_property": ["Our DFT code, r²SCAN single point with electric field gradients (10 atoms, 1,800 k-points): 3.4 min on 4 vCPUs (Intel Xeon).", "Our DFT code, r²SCAN single point with electric field gradients on a coarser k-mesh as a check (10 atoms, 800 k-points): 42 s on 4 vCPUs (Intel Xeon).", "Our DFT code, r²SCAN single point (10 atoms, 384 k-points): 40 s on 4 vCPUs (AMD EPYC).", "Together these used 19 vCPU-minutes."]}}